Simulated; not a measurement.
{"formula": "VF3·3H2O", "space_group": "R3m", "property": "magnetic ordering temperature, exchange couplings and magnons", "method": {"name": "r²SCAN+U+rVV10 (U = 1 eV on V) fit to collinear orders' energies, with a classical Monte Carlo", "program": "The DFT code and UppASD 6.0.2", "known_error": "On oxides and fluorides with a U it was mostly too low, and came within a quarter of the measured ordering temperature for 7 of 9 in our first test but only 1 of 11 in a second, where it gave 0.1 to 2 times the measured one, and it was far too high for a ferromagnetic iodide."}, "notes": ["These values belong to the calculated collinear order, which may well not be the real one, and another order would have others.", "The couplings are from the energies of collinear orders, with the relaxed crystal held. 6 runs were made, in cells of up to 26 atoms. The k-meshes have 40 to 50 points.", "They are fitted to E = −Σ J e·e over pairs of unit vectors, so a positive J favours parallel spins. There are 3 couplings, out to 7.7 Å, which take in those of longer bonds. The fit has no separate term for one bond within that reach, at 7.26 Å, so its coupling is either missing or taken in by others. They have as many terms as there are energies, so nothing tests the fit.", "The magnons are from linear spin-wave theory without anisotropy.", "The Curie–Weiss temperature is much rougher than an ordering temperature, and can have the wrong sign where couplings compete.", "A coupling's neighbours are the number of such pairs that an atom of its first site has, on average.", "With the same couplings, quantum spins S would have mean-field and Curie–Weiss temperatures (S + 1)/S times as large as these classical ones.", "With a U the couplings and magnons may still be too strong. Classical spins order too low, which can hide that in the temperature.", "The remaining notes are on the crystal's structure and ground state.", "In our tests on oxides, the gap in r²SCAN with a U missed measured ones by 0.5 eV on average, and was about as often too wide as too narrow.", "r²SCAN+U+rVV10 can choose the wrong magnetic order, or give one to a crystal that really has none."], "caution": "The crystal's structure or ground state is in some doubt; see the notes after the results.", "structure": {"cell": {"a": 7.259, "c": 7.666}, "sites": [["V", "3a", 0, 0, 0], ["O", "9b", 0.1308, 0.8692, 0.1509], ["H", "18c", 0.0618, 0.3476, 0.1691], ["F", "9b", 0.2053, 0.7947, 0.5272]], "relaxed_in": "r²SCAN+U+rVV10 (U = 1 eV on V)", "starting_structure": "a calculated one from the Materials Project"}, "values": {"neel_temperature_K": 0.94, "mean_field_temperature_K": 1.3, "curie_weiss_temperature_K": -1.4, "model_keeps_the_order": true, "magnon_bandwidth_meV": 0.35, "fastest_magnon_speed_km_per_s": 0.16, "slowest_magnon_speed_km_per_s": 0.13, "mean_spins_with_what_they_induce_μB": {"V": 2.0}, "chief_couplings": [{"pair": "V–V", "distance_Å": 4.91, "neighbours": 6, "spins": "opposed", "J_meV": -0.06}, {"pair": "V–V", "distance_Å": 6.61, "neighbours": 6, "spins": "parallel", "J_meV": 0.0}, {"pair": "V–V", "distance_Å": 7.67, "neighbours": 2, "spins": "opposed", "J_meV": 0.0}]}, "ground_state": {"method": "r²SCAN+U+rVV10", "program": "dft", "energy_above_hull_meV_per_atom": 0, "magnetic_order": "antiferromagnetic", "kind_of_order_is_decided_in_this_method": false}, "notes_on_the_results": {"notes": ["All of one atom's couplings add up to: V +0.34 meV. In such a sum each counts as positive where it favours this order. In the model, parallel spins lie 0.36 meV per spin above this order, with the structure held.", "In the model this order is stable against every small turn, so no spiral, canting or other order lies lower.", "The remaining notes are on the crystal's structure and ground state.", "The magnetic order is undecided, since the lowest states are too close to rank with confidence.", "The gap depends on the order: in r²SCAN+U+rVV10 and on the same k-points, another state, with a net moment of 2.0 μB per formula unit, has a gap that is 0.16 eV narrower."]}, "run_times": {"this_property": ["r²SCAN+U+rVV10 single point, 2 runs (26 atoms, 50 k-points, spin-polarised): 21 to 24 s each on 4 vCPUs (Intel Xeon).", "r²SCAN+U+rVV10 single point, 4 runs (26 atoms, spin-polarised): from 7 s (48 k-points) to 12 s (40 k-points) on 16 vCPUs (AMD EPYC), summing to 34 s.", "UppASD, classical Heisenberg Monte Carlo temperature scan with the model's ground state and spin waves (2 spins and 14 couplings per cell, supercells of some thousands of spins): 19 s on 16 vCPUs (AMD EPYC).", "Together these used 17 vCPU-minutes."]}}